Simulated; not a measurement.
{"formula": "TbZn3", "space_group": "Pnma", "property": "surface energy and work function", "of": {"face": "(1 0 1)", "termination": "TbZn, with Zn at 0.64 Å beneath it as cut"}, "method": {"name": "r²SCAN on a slab", "program": "our DFT code", "known_error": "In our r²SCAN tests, work functions were 0.2 eV too low on average and up to 0.7 (37 faces of 16 crystals), and five elements' mean surface energies within 21% of measurement; compounds' are untested."}, "notes": ["The surface stress is rough: in our test on one face of a metal, it went from 0.8 to 1.9 N/m with the mesh and the thickness.", "The cut breaks 30.6 Tb–Zn (2.97 to 3.42 Å) and 15.3 Zn–Zn (2.55 to 2.80 Å) bonds per nm², for the two new faces together.", "The slab is bare and stoichiometric. A learned potential (PET-OMat) chose its cut and starting positions, from which r²SCAN relaxed it, with its middle held. A reconstruction may have been missed, and no other thickness was tried.", "The remaining notes are on the crystal's structure and ground state.", "Tb is calculated as trivalent, with its 4f electrons held in the core, so their moment and levels are left out. Its PAW file is pslibrary's, regenerated with an added f projector that was set by agreement with VASP."], "values": {"surface_energy_J_per_m2": 1.42, "work_function_eV": 3.59, "tensile_surface_stress_averaged_over_directions_N_per_m": 0.7, "outer_atoms_move_out_from_slab_middle_A": {"Tb": -0.2, "Zn": 0.02}}, "structure": {"cell": {"a": 6.642, "b": 4.354, "c": 9.982}, "sites": [["Tb", "4c", 0.2192, 0.25, 0.1594], ["Zn", "4c", 0.0852, 0.25, 0.8531], ["Zn", "4c", 0.2777, 0.25, 0.4549], ["Zn", "4c", 0.4637, 0.25, 0.8942]], "relaxed_in": "r²SCAN", "starting_structure": "a calculated one from the Materials Project", "slab": {"atoms": 32, "thickness_A": 11.1, "surface_cell": {"a": 4.35, "b": 11.99, "gamma": 90.0}}}, "ground_state": {"method": "r²SCAN", "program": "our DFT code", "energy_above_hull_meV_per_atom": 0, "magnetic_order_without_4f_moments": "none"}, "notes_on_the_results": {"notes": ["Another cut of this face gives 1.33 J/m²."]}, "run_times": {"this_property": ["The learned potential PET-OMat, first guess at the structure, which DFT may not use (16 atoms): 9 s on 4 vCPUs (AMD EPYC).", "The learned potential PET-OMat, screening and relaxations of candidate slabs, 3 runs (at most 112 atoms): from 64 s (1 face) to 3.5 min (14 faces) on 16 vCPUs, summing to 5.8 min.", "Our DFT code, r²SCAN relaxation in a fixed cell, 6 runs (cell with vacuum): from 36 s (32 atoms, 36 k-points, 5 steps) to 7.0 min (64 atoms, 20 k-points, 5 steps) on 16 vCPUs, summing to 11 min.", "Our DFT code, r²SCAN single point, 10 runs: from 17 s (16 atoms, 819 k-points) to 2.6 min (64 atoms, 42 k-points, cell with vacuum) on 16 vCPUs, summing to 8.3 min.", "Together these used 6.7 vCPU-hours.", "These runs were for 6 cuts of its faces together."]}}